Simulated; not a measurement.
{"material": "amorphous Y₄₇Hf₂₇Zr₂₆ oxide", "family": "amorphous high-κ oxides", "design": {"base": "Y", "second": "Zr", "second_percent": 26, "third": "Hf", "third_percent": 27, "fourth": null, "fourth_percent": 0, "nitrogen": 0}, "nominal_atomic_percent": {"Hf": 9.76, "O": 63.83, "Y": 17.0, "Zr": 9.4}, "method": "One cell of this glass, which learned potentials quenched from the melt and DFT then relaxed. One cell's values scatter about the glass's. Springs kept the hot anions from pairing. So fast a quench leaves more disorder than a real glass has, and the composition may really crystallise or unmix. VASP then calculated the cells in r²SCAN+rVV10 at one k-point, without spin. A cell counts as relaxed if no force is over 0.15 eV/Å. A learned potential proposes how the ions follow a strain or a field, and directions in which it slides are pinned. That can leave one cell's modulus a fifth too high. The moduli are Voigt's averages, an upper bound. Neighbours are counted within 1.32 times the cation's usual distance to its three nearest anions, and their means are over the cations. The mean bond length averages each kind of bond's median. The formation energy is from the elements' crystals and molecules, whose runs had their own cutoff and k-meshes, with no correction. The electrons' responses are plain r²SCAN's. The spectrum is of independent electrons on a finer mesh, with the empty bands raised by HSE06's shift. Tauc's line is fitted where α is 30,000 to 200,000 per cm, and no gap is given where it ends well below the cells' lowest transitions. The index is at 633 nm, from ε∞ in a finite field, with that spectrum's dispersion.", "check_against_measurements": {"summary": "Against measurements on dense films and bulk glasses of oxides and oxynitrides, this method's mean error, and its root-mean-square error in a change, were: density 1% low and 5% (45 cases); Young's modulus 18% low and 21% (29 cases); index 1% high and 3% (34 cases); dielectric constant κ 3% low and 37% (76 cases); Tauc gap 13% low and 23% (31 cases, and 1 with no value). Over amorphous materials of all sorts, they were 1% high and 2% for 50 bond lengths, and 1% high and 13% for 53 coordination numbers. No formation energy or thermal conductivity was compared.", "properties": {"density": {"bar": "met", "least_change_taken_as_resolved": "12%"}, "Young's modulus": {"bar": "missed, with an error in a change of 21% (23% among films), against a bar of 11% and 64% for predicting no change", "least_change_taken_as_resolved": "26%"}, "refractive index": {"bar": "missed, with an error in a change of 4.1% among films, against a bar of 3.5% and 19% for predicting no change", "least_change_taken_as_resolved": "7%"}, "dielectric constant κ": {"bar": "missed, with an error in a change of 37% (45% among films), against a bar of 15% and 90% for predicting no change", "least_change_taken_as_resolved": "57%"}, "Tauc gap": {"bar": "missed, with an error in a change of 23%, against a bar of 9% and 39% for predicting no change", "least_change_taken_as_resolved": "26%"}, "mean bond length": {"bar": "missed, with an error in a change of 2.7% among films, against a bar of 2% and 22% for predicting no change", "least_change_taken_as_resolved": "4%"}, "mean coordination number": {"bar": "missed, with an error in a change of 13% (15% among films), against a bar of 10% and 69% for predicting no change", "least_change_taken_as_resolved": "17%"}}}, "atoms_in_the_cell": {"Hf": 10, "O": 65, "Y": 18, "Zr": 9}, "density_g_per_cm3": 6.397, "youngs_modulus_gpa": 114.279, "mean_coordination": 6.27, "mean_bond_length_angstrom": 2.196, "formation_energy_ev_per_atom": -3.78, "static_dielectric_constant": 19.49, "refractive_index": 2.059, "tauc_gap_ev": 5.306, "bulk_modulus_gpa": 125.033, "shear_modulus_gpa": 42.399, "electronic_dielectric_constant": 4.113, "hse06_gap_between_levels_at_gamma_ev": 5.184, "failures": [], "structure_from_the_learned_potential": {"cubic_cell_side_angstrom": 11.103, "positions_angstrom": {"Hf": [[1.827, 2.541, 9.767], [10.982, 9.472, 5.236], [4.799, 4.285, 3.439], [4.84, 1.943, 8.727], [11.076, 4.189, 4.798], [1.593, 4.478, 1.909], [1.64, 7.251, 10.809], [5.121, 1.904, 5.509], [10.533, 1.092, 3.451], [8.126, 6.882, 4.784]], "O": [[9.152, 6.925, 0.994], [7.281, 7.489, 3.106], [3.8, 0.366, 5.326], [9.807, 4.214, 6.627], [8.124, 10.137, 1.611], [1.566, 10.016, 6.761], [3.551, 1.482, 10.279], [0.972, 5.493, 3.524], [3.431, 3.7, 2.178], [6.152, 6.151, 7.837], [6.822, 5.309, 5.226], [8.5, 1.484, 10.777], [9.524, 10.72, 4.513], [0.304, 8.487, 0.816], [3.842, 8.551, 5.876], [1.644, 3.099, 5.226], [3.077, 8.837, 0.568], [3.339, 3.892, 9.036], [8.531, 6.471, 6.805], [7.099, 2.82, 5.781], [10.872, 0.516, 1.546], [5.295, 2.276, 3.529], [5.991, 5.294, 10.648], [1.187, 2.896, 7.798], [0.917, 0.207, 4.483], [8.381, 1.839, 8.069], [6.083, 2.451, 0.751], [6.063, 0.622, 9.841], [9.357, 5.296, 4.011], [6.678, 8.156, 5.728], [0.993, 5.405, 6.276], [5.699, 7.853, 0.853], [1.481, 2.916, 0.561], [9.707, 10.338, 9.615], [9.14, 7.24, 9.444], [8.698, 4.539, 8.872], [1.096, 8.661, 3.858], [7.27, 9.301, 9.964], [6.55, 4.594, 2.594], [5.793, 0.943, 7.25], [3.61, 2.202, 7.116], [8.756, 4.319, 0.557], [0.299, 5.637, 0.805], [3.538, 6.01, 7.228], [2.685, 0.14, 2.1], [4.521, 8.979, 3.218], [0.096, 3.126, 2.808], [2.638, 6.234, 1.23], [1.438, 8.953, 9.45], [10.82, 3.324, 9.861], [4.332, 6.243, 3.508], [10.531, 8.675, 7.111], [5.985, 3.587, 8.455], [0.528, 6.214, 9.402], [9.816, 7.945, 4.524], [3.399, 6.93, 9.713], [1.079, 0.649, 9.673], [8.623, 1.854, 2.51], [7.753, 10.164, 7.36], [6.532, 0.081, 4.787], [9.785, 2.399, 4.866], [5.591, 10.946, 1.473], [4.326, 4.005, 5.425], [10.684, 0.805, 7.226], [4.788, 9.232, 8.448]], "Y": [[4.937, 6.678, 5.623], [4.129, 1.633, 1.489], [2.94, 8.261, 7.832], [10.892, 7.152, 2.701], [7.987, 3.547, 3.846], [1.423, 10.484, 0.543], [6.62, 9.583, 3.131], [1.76, 1.144, 6.3], [5.19, 9.644, 10.624], [5.45, 9.987, 6.401], [7.274, 3.448, 10.323], [10.258, 2.507, 0.743], [2.828, 10.057, 3.985], [7.52, 7.992, 8.086], [7.143, 6.172, 1.304], [10.582, 6.473, 7.479], [9.152, 8.926, 0.11], [8.28, 0.814, 5.963]], "Zr": [[4.062, 7.585, 1.894], [4.673, 5.493, 9.153], [0.21, 10.238, 8.405], [7.331, 0.938, 1.23], [2.602, 4.209, 6.772], [10.171, 2.805, 8.018], [7.874, 0.094, 9.092], [9.861, 5.634, 10.507], [7.476, 4.582, 7.107]]}}, "structure_relaxed_by_dft": {"cubic_cell_side_angstrom": 11.084, "positions_angstrom": {"Hf": [[1.82, 2.542, 9.75], [10.965, 9.451, 5.226], [4.816, 4.288, 3.442], [4.825, 1.932, 8.736], [11.046, 4.164, 4.775], [1.602, 4.47, 1.902], [1.65, 7.241, 10.805], [5.12, 1.904, 5.512], [10.5, 1.066, 3.432], [8.11, 6.858, 4.77]], "O": [[9.166, 6.913, 0.996], [7.287, 7.493, 3.093], [3.787, 0.364, 5.328], [9.776, 4.192, 6.595], [8.103, 10.136, 1.592], [1.548, 9.982, 6.744], [3.525, 1.428, 10.264], [0.971, 5.473, 3.521], [3.442, 3.709, 2.186], [6.134, 6.142, 7.801], [6.799, 5.282, 5.186], [8.483, 1.488, 10.749], [9.49, 10.679, 4.489], [0.312, 8.477, 0.812], [3.826, 8.529, 5.882], [1.638, 3.08, 5.207], [3.074, 8.829, 0.579], [3.351, 3.858, 9.063], [8.503, 6.443, 6.786], [7.081, 2.809, 5.783], [10.857, 0.5, 1.527], [5.32, 2.282, 3.527], [6.004, 5.306, 10.614], [1.18, 2.905, 7.786], [0.902, 0.197, 4.477], [8.367, 1.837, 8.054], [6.044, 2.461, 0.715], [6.055, 0.623, 9.856], [9.337, 5.277, 3.983], [6.676, 8.144, 5.716], [0.976, 5.385, 6.248], [5.687, 7.845, 0.855], [1.495, 2.905, 0.571], [9.687, 10.319, 9.6], [9.123, 7.219, 9.427], [8.705, 4.528, 8.847], [1.101, 8.643, 3.846], [7.258, 9.285, 9.951], [6.55, 4.587, 2.556], [5.771, 0.935, 7.265], [3.601, 2.207, 7.114], [8.758, 4.312, 0.56], [0.331, 5.63, 0.783], [3.518, 5.992, 7.234], [2.675, 0.144, 2.092], [4.537, 8.977, 3.251], [0.097, 3.109, 2.803], [2.643, 6.229, 1.253], [1.441, 8.958, 9.451], [10.813, 3.343, 9.855], [4.335, 6.237, 3.516], [10.49, 8.662, 7.106], [5.978, 3.579, 8.443], [0.546, 6.229, 9.365], [9.815, 7.908, 4.539], [3.403, 6.917, 9.715], [1.054, 0.665, 9.63], [8.605, 1.846, 2.486], [7.74, 10.151, 7.346], [6.512, 0.111, 4.798], [9.752, 2.38, 4.837], [5.565, 10.939, 1.491], [4.312, 3.999, 5.421], [10.662, 0.802, 7.193], [4.77, 9.224, 8.439]], "Y": [[4.925, 6.665, 5.626], [4.101, 1.646, 1.484], [2.922, 8.239, 7.833], [10.875, 7.126, 2.697], [7.957, 3.526, 3.827], [1.426, 10.47, 0.513], [6.627, 9.588, 3.147], [1.759, 1.138, 6.29], [5.167, 9.632, 10.617], [5.429, 9.966, 6.388], [7.269, 3.456, 10.309], [10.241, 2.5, 0.75], [2.819, 10.055, 3.96], [7.519, 7.993, 8.064], [7.143, 6.179, 1.294], [10.555, 6.463, 7.453], [9.15, 8.913, 0.122], [8.282, 0.812, 5.964]], "Zr": [[4.06, 7.588, 1.915], [4.671, 5.477, 9.134], [0.2, 10.227, 8.384], [7.292, 0.943, 1.215], [2.587, 4.197, 6.753], [10.152, 2.813, 8.011], [7.855, 0.092, 9.091], [9.865, 5.62, 10.477], [7.456, 4.566, 7.095]]}}, "run_times": ["melt and quench on the learned potential PET-MAD-S 1.6 (with VASP's single points, to correct its pressure), 6 runs (97 to 102 atoms): 7,887 to 11,535 s each on 4 vCPUs (AMD EPYC).", "r²SCAN+rVV10 relaxation in VASP, 6 runs (97 to 102 atoms): 309 to 1,495 s each on 16 vCPUs (AMD EPYC, Intel Xeon).", "r²SCAN response to a field in VASP, 4 runs (97 to 102 atoms): 1,194 to 2,996 s each on 16 vCPUs (AMD EPYC, Intel Xeon).", "r²SCAN+rVV10 force constants in VASP, 4 runs (97 to 102 atoms): 559 to 823 s each on 16 vCPUs (AMD EPYC).", "r²SCAN+rVV10 elastic constants in VASP, 6 runs (97 to 102 atoms): 879 to 1,865 s each on 16 vCPUs (AMD EPYC).", "HSE06 levels in VASP, 4 runs (97 to 102 atoms): 279 to 501 s each on 16 vCPUs (AMD EPYC).", "r²SCAN optical spectrum in VASP, 4 runs (97 to 102 atoms): 802 to 942 s each on 16 vCPUs (AMD EPYC, Intel Xeon)."]}